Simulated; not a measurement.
{"formula": "LaRuAl4Ge2", "space_group": "P4/mmm", "property": "orbital make-up of the electronic states", "method": {"name": "r²SCAN, with Löwdin's projections of the states", "program": "our DFT code", "known_error": "In our tests on 61 crystals, our DFT code and VASP agreed within 0.05 eV on a centre and 1 point on a share nine times in ten, but another choice of orbitals often changes a share by 10 to 60% of itself, and typically moves a centre by 0.1 eV, or by 0.3 for an early metal's d and 0.7 for a metal's p."}, "notes": ["Our DFT code projects the states on free atoms' orbitals, made orthogonal by Löwdin's method, and our own script averages over energy, so counts and shares are approximate.", "A shell's centre is the mean energy of the middle 80% of its filled states, over all its element's atoms, and its marks are the means around their 10% and 90% points. Its count includes its share of the bonds, so a formally empty shell has one too.", "Energies are from the Fermi level, and states are counted down to −12 eV, or −17 for La 5d, Al 3p, Ge 4s and Ge 4p. A shell may have gaps between its marks, so its centre is a mean and needn't be a level. Weight in a distant band can pull a mark far out, and the centre too.", "Densities of states are of both spins, and are converged to about 5%, except beside narrow peaks and in dips. Those at the Fermi level are averaged over about 0.1 eV, so beside a steep edge they take in its tail.", "The rest of the states lies in shells that aren't named, such as most elements' outer s, or in no orbital, as between the atoms. Most metals' empty p shells aren't projected on, so their neighbours' counts and shares take in part of that weight.", "The d shell of La is wide enough to take in part of the neighbours' states, so its weight in the filled states and at the Fermi level can be too high.", "The f shell of La is empty in the free atom, so its count is mixed in from other states, and its weight in the filled states and at the Fermi level depends much on the projection."], "structure": {"cell": {"a": 4.232, "c": 8.409}, "sites": [["La", "1a", 0, 0, 0], ["Ru", "1b", 0, 0, 0.5], ["Al", "4i", 0, 0.5, 0.3409], ["Ge", "2h", 0.5, 0.5, 0.1467]], "relaxed_in": "r²SCAN", "starting_structure": "a calculated one, made by putting other elements into a structure from the Materials Project or the Crystallography Open Database and relaxing it with the learned potential PET-OMat"}, "values": {"filled_shells": {"La 5d": {"electrons_per_atom": 2.1, "centre_eV": -3.1, "lower_mark_eV": -8.5, "upper_mark_eV": -0.9}, "La 4f": {"electrons_per_atom": 0.2, "centre_eV": -1.62, "lower_mark_eV": -5.2, "upper_mark_eV": -0.3}, "Ru 4d": {"electrons_per_atom": 7.8, "centre_eV": -2.64, "lower_mark_eV": -4.7, "upper_mark_eV": -1.2}, "Al 3p": {"electrons_per_atom": 1.9, "centre_eV": -4.03, "lower_mark_eV": -8.9, "upper_mark_eV": -1.1}, "Ge 4s": {"electrons_per_atom": 1.3, "centre_eV": -9.15, "lower_mark_eV": -11.2, "upper_mark_eV": -3.5}, "Ge 4p": {"electrons_per_atom": 2.9, "centre_eV": -3.66, "lower_mark_eV": -7.2, "upper_mark_eV": -1.2}}, "states_at_the_fermi_level_per_eV_per_atom": 0.28, "mean_states_per_eV_per_atom_in_ranges_from_the_fermi_level": {"−1.5 to 0 eV": 0.34, "−0.3 to 0 eV": 0.2, "0 to 0.3 eV": 0.4, "0 to 1.5 eV": 0.44}, "shares_at_the_fermi_level_percent": {"Al 3p": 41, "Ru 4d": 13, "Ge 4p": 13, "La 5d": 11, "La 4f": 6, "Ge 4s": 2, "the rest": 14}, "states_at_the_fermi_level_per_eV_per_atom_of_its_element": {"La 5d": 0.25, "La 4f": 0.13, "Ru 4d": 0.29, "Al 3p": 0.22, "Ge 4s": 0.026, "Ge 4p": 0.14}}, "ground_state": {"method": "r²SCAN", "program": "our DFT code", "energy_above_hull_meV_per_atom": 32, "magnetic_order": "none"}, "notes_on_the_results": {"notes": ["Within 1.5 eV of the Fermi level the density of states, per eV and atom and averaged over about 0.1 eV, is highest (0.81) at the upper end of that range. Within 1.5 eV of the Fermi level it is lowest (0.19) at −0.20 eV."]}, "run_times": {"this_property": ["Our DFT code, r²SCAN single point with density of states (8 atoms, 405 k-points, 2,048-point k-mesh for the density of states): 10 s on 16 vCPUs (AMD EPYC)."]}}